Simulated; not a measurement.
{"material": "amorphous Ga₁O₁.₀₉N₀.₂₇ on Ge", "family": "amorphous insulators on silicon, germanium and other cubic channels", "design": {"channel": "Ge", "host": "Ga", "guest": null, "share": 0.4, "nitrogen": 0.2}, "what": "one periodic stack of amorphous Ga₁O₁.₀₉N₀.₂₇ and Ge(001), with two interfaces", "formula": "Ga67Ge88N21O85", "method": "A stack is periodic, with two abrupt interfaces on Ge(001), and has no native oxide, interlayer, hydrogen or fixed charge. The insulator has just enough extra anions to take the electrons of the faces' cut bonds. The insulator was melted and quenched between the faces by the learned potential PET-MAD, with every mass set to 25 u, under restraints that keep the channel whole, its back bonds free of anions, the anions apart and the film unpolarised. Then r²SCAN relaxed it for up to about eight steps at one k-point, with the channel's inner planes held, and lined up the two sides by the potentials at their atoms. The insulator's edges are medians over 6 cells of the glass alone, which PET-MAD quenched and r²SCAN relaxed. They are from PBE0 with 1/ε∞ of exact exchange, in one snapshot of PET-MAD's zero-point and 300 K vibrations. The channel's edges are HSE06's at r²SCAN's lattice, with the valence edge raised as spin–orbit coupling raises r²SCAN's. The code is our DFT code, but for the channel's lattice and spin–orbit shift and the glass's ε∞, which are VASP's.", "check_against_measurements": {"summary": "This method failed its check, against internal photoemission from one group on 12 channels and photoemission from seven groups on silicon. Between channels, a change in the insulator's conduction edge over the channel's valence edge was 0.68 eV off (root mean square), where 0.5 was allowed and predicting no change gives 0.70. A change of insulator was 0.69 eV off for electrons, against 0.64, and 0.87 for holes, against 0.92. Without silica, both were about twice as far off as predicting no change. Against internal photoemission, the conduction edges of insulators other than silica lay 0.5 eV too low on silicon, on average, and 0.5 eV too high on germanium. Barriers for holes were 0.7 eV too high on average, and Al₂O₃'s and HfO₂'s on silicon 0.9 to 2.3 eV too high. Nine of the alloy channels weren't compared, SiGe among them. The channel's gap, which the barrier for electrons subtracts, is unchecked, as are the density, the permittivity and the bonds.", "properties": {}}, "caveats": ["The potential feels no long-range field, and it sets where the ions near the interface end up, and so the interface's dipole. Melting eight pairs again in r²SCAN moved their mean barriers by up to 0.7 eV, and the standard errors leave that out.", "A stack has a gap if r²SCAN gives it over 0.3 eV at its one k-point. The others are averaged in, and the mean is unsound if they are the majority.", "By our own rule, a cell is partly crystallised if its cations' strongest Bragg peak is over half a perfect crystal's. Glassy ones have 0.15 to 0.4 of it, and some lie between.", "The hybrid's gaps of these glasses can miss those of real films by about 2 eV either way. Silica's is 9.9 eV against a measured 8.9 (Afanas'ev and Stesmans, 2000)."], "this_stack": {"electron_barrier_ev": -0.368, "hole_barrier_ev": 3.377, "r2scan_gap_at_one_k_point_ev": 0.259}, "mean_of_all_stacks": {"electron_barrier_ev": 0.213, "hole_barrier_ev": 2.801, "percent_with_a_gap": 60.0}, "partly_crystallised": false, "strongest_bragg_peak_of_the_cations": 0.238, "mean_atom_of_the_channel_faces": {"bonds_to_insulator_anions": 2.0, "bonds_to_insulator_cations": 0.062, "bonds_along_the_face": 0.0, "share_with_under_four_bonds": 0.0}, "largest_force_left_ev_angstrom": 0.034, "quench_ps": 14.7, "structure_from_learned_potential": {"lattice_angstrom": [[11.361, 0.0, 0.0], [0.0, 11.361, 0.0], [0.0, 0.0, 33.961]], "sites_fractional": [["Ge", 0.9962, 0.9866, 0.4202], ["Ge", 0.253, 0.2502, 0.4162], ["Ge", 0.9889, 0.4857, 0.4093], ["Ge", 0.2579, 0.7736, 0.4217], ["Ge", 0.4963, 0.9615, 0.4231], ["Ge", 0.7889, 0.295, 0.4238], ["Ge", 0.48, 0.4782, 0.4225], ["Ge", 0.7822, 0.7793, 0.4145], ["Ge", 0.1232, 0.3648, 0.3721], ["Ge", 0.3876, 0.1138, 0.3809], ["Ge", 0.1245, 0.8741, 0.376], ["Ge", 0.3728, 0.6277, 0.3813], ["Ge", 0.6326, 0.3791, 0.38], ["Ge", 0.8795, 0.1335, 0.3814], ["Ge", 0.6313, 0.8754, 0.3744], ["Ge", 0.8724, 0.6261, 0.3731], ["Ge", 0.9965, 0.2433, 0.3335], ["Ge", 0.2533, 0.0018, 0.3364], ["Ge", 0.0014, 0.7504, 0.334], ["Ge", 0.2522, 0.5023, 0.3361], ["Ge", 0.5033, 0.25, 0.3378], ["Ge", 0.7531, 0.0096, 0.3362], ["Ge", 0.4995, 0.7471, 0.3362], ["Ge", 0.7445, 0.502, 0.3342], ["Ge", 0.125, 0.125, 0.2927], ["Ge", 0.375, 0.375, 0.2927], ["Ge", 0.125, 0.625, 0.2927], ["Ge", 0.375, 0.875, 0.2927], ["Ge", 0.625, 0.125, 0.2927], ["Ge", 0.875, 0.375, 0.2927], ["Ge", 0.625, 0.625, 0.2927], ["Ge", 0.875, 0.875, 0.2927], ["Ge", 0.0, 0.0, 0.2509], ["Ge", 0.25, 0.25, 0.2509], ["Ge", 0.0, 0.5, 0.2509], ["Ge", 0.25, 0.75, 0.2509], ["Ge", 0.5, 0.0, 0.2509], ["Ge", 0.75, 0.25, 0.2509], ["Ge", 0.5, 0.5, 0.2509], ["Ge", 0.75, 0.75, 0.2509], ["Ge", 0.125, 0.375, 0.2091], ["Ge", 0.375, 0.125, 0.2091], ["Ge", 0.125, 0.875, 0.2091], ["Ge", 0.375, 0.625, 0.2091], ["Ge", 0.625, 0.375, 0.2091], ["Ge", 0.875, 0.125, 0.2091], ["Ge", 0.625, 0.875, 0.2091], ["Ge", 0.875, 0.625, 0.2091], ["Ge", 0.0, 0.25, 0.1673], ["Ge", 0.25, 0.0, 0.1673], ["Ge", 0.0, 0.75, 0.1673], ["Ge", 0.25, 0.5, 0.1673], ["Ge", 0.5, 0.25, 0.1673], ["Ge", 0.75, 0.0, 0.1673], ["Ge", 0.5, 0.75, 0.1673], ["Ge", 0.75, 0.5, 0.1673], ["Ge", 0.125, 0.125, 0.1254], ["Ge", 0.375, 0.375, 0.1254], ["Ge", 0.125, 0.625, 0.1254], ["Ge", 0.375, 0.875, 0.1254], ["Ge", 0.625, 0.125, 0.1254], ["Ge", 0.875, 0.375, 0.1254], ["Ge", 0.625, 0.625, 0.1254], ["Ge", 0.875, 0.875, 0.1254], ["Ge", 0.003, 0.9995, 0.0825], ["Ge", 0.2579, 0.2421, 0.0822], ["Ge", 0.9973, 0.496, 0.0857], ["Ge", 0.2557, 0.7528, 0.0822], ["Ge", 0.5019, 0.9989, 0.0794], ["Ge", 0.753, 0.247, 0.0802], ["Ge", 0.5011, 0.5033, 0.0813], ["Ge", 0.7474, 0.749, 0.0841], ["Ge", 0.1167, 0.363, 0.0466], ["Ge", 0.3798, 0.1222, 0.0341], ["Ge", 0.1387, 0.8838, 0.0401], ["Ge", 0.3839, 0.6375, 0.0376], ["Ge", 0.6342, 0.385, 0.0395], ["Ge", 0.8741, 0.1088, 0.0375], ["Ge", 0.6341, 0.8707, 0.0382], ["Ge", 0.8698, 0.6175, 0.0454], ["Ge", 0.0206, 0.2231, 0.0001], ["Ge", 0.2372, 0.0148, 0.9872], ["Ge", 0.0044, 0.7426, 0.0113], ["Ge", 0.2172, 0.5198, 0.0123], ["Ge", 0.5218, 0.2538, 0.9981], ["Ge", 0.797, 0.9392, 0.9943], ["Ge", 0.5347, 0.7398, 0.9891], ["Ge", 0.7424, 0.5247, 0.9935], ["O", 0.3232, 0.3449, 0.5373], ["Ga", 0.8128, 0.9455, 0.5557], ["N", 0.4448, 0.1522, 0.6002], ["O", 0.7429, 0.2631, 0.8132], ["Ga", 0.8784, 0.7454, 0.71], ["O", 0.7004, 0.7478, 0.4564], ["N", 0.605, 0.0336, 0.8128], ["O", 0.0869, 0.5898, 0.4285], ["Ga", 0.6424, 0.3991, 0.6379], ["Ga", 0.7092, 0.4105, 0.5556], ["O", 0.3685, 0.1237, 0.8592], ["Ga", 0.6906, 0.165, 0.5054], ["O", 0.2173, 0.3094, 0.9009], ["O", 0.234, 0.1889, 0.7502], ["O", 0.2117, 0.7541, 0.4708], ["Ga", 0.9119, 0.4668, 0.4965], ["Ga", 0.6878, 0.1181, 0.9326], ["Ga", 0.6332, 0.6868, 0.7761], ["Ga", 0.347, 0.2991, 0.7646], ["O", 0.053, 0.1464, 0.5409], ["Ga", 0.4701, 0.5097, 0.8414], ["Ga", 0.3082, 0.6805, 0.8605], ["Ga", 0.4389, 0.8889, 0.67], ["O", 0.3591, 0.8899, 0.4301], ["O", 0.4763, 0.4819, 0.4746], ["Ga", 0.3525, 0.0749, 0.7421], ["Ga", 0.4548, 0.009, 0.8277], ["Ga", 0.1202, 0.5807, 0.6252], ["Ga", 0.6923, 0.4082, 0.7892], ["O", 0.0973, 0.756, 0.9295], ["N", 0.2301, 0.551, 0.6674], ["O", 0.9847, 0.2994, 0.7865], ["O", 0.2045, 0.4965, 0.4951], ["O", 0.2748, 0.3404, 0.811], ["O", 0.7539, 0.1379, 0.7482], ["O", 0.6944, 0.2884, 0.9101], ["O", 0.8842, 0.3362, 0.6974], ["O", 0.4573, 0.3336, 0.9561], ["O", 0.4748, 0.6624, 0.8668], ["Ga", 0.624, 0.1605, 0.7812], ["O", 0.9898, 0.9425, 0.9031], ["Ga", 0.9373, 0.7954, 0.614], ["Ga", 0.1973, 0.4864, 0.8019], ["N", 0.0618, 0.5485, 0.8215], ["N", 0.7432, 0.8076, 0.5372], ["N", 0.4854, 0.7347, 0.6881], ["Ga", 0.145, 0.5743, 0.718], ["N", 0.8968, 0.8171, 0.9786], ["Ga", 0.1764, 0.437, 0.545], ["O", 0.2784, 0.3162, 0.6302], ["O", 0.8055, 0.4955, 0.9483], ["O", 0.8483, 0.7415, 0.6569], ["Ga", 0.9635, 0.0203, 0.7037], ["O", 0.7745, 0.5193, 0.5227], ["Ga", 0.2023, 0.9312, 0.8194], ["O", 0.5524, 0.5783, 0.7398], ["O", 0.3288, 0.5738, 0.8176], ["O", 0.974, 0.6081, 0.7168], ["N", 0.1885, 0.0517, 0.6162], ["Ga", 0.5456, 0.7959, 0.8894], ["Ga", 0.5352, 0.2913, 0.9089], ["Ga", 0.9839, 0.3208, 0.6519], ["N", 0.9022, 0.6844, 0.8854], ["N", 0.9372, 0.2138, 0.6093], ["O", 0.1839, 0.5533, 0.5787], ["O", 0.696, 0.6238, 0.8197], ["O", 0.3466, 0.9318, 0.7175], ["O", 0.1019, 0.6205, 0.9909], ["O", 0.2333, 0.4651, 0.9637], ["O", 0.0856, 0.7476, 0.631], ["O", 0.7138, 0.0458, 0.5898], ["O", 0.9185, 0.7726, 0.813], ["O", 0.6468, 0.173, 0.9831], ["O", 0.5022, 0.776, 0.7816], ["O", 0.7697, 0.0259, 0.5091], ["Ga", 0.5317, 0.4302, 0.7192], ["Ga", 0.8474, 0.4894, 0.7156], ["O", 0.5259, 0.1232, 0.9158], ["N", 0.321, 0.8267, 0.6377], ["Ga", 0.3252, 0.6892, 0.6681], ["O", 0.5458, 0.9948, 0.6506], ["O", 0.9721, 0.2842, 0.9563], ["N", 0.6601, 0.2341, 0.6549], ["O", 0.3553, 0.3698, 0.4279], ["Ga", 0.0581, 0.3175, 0.9126], ["Ga", 0.9397, 0.2621, 0.5552], ["O", 0.6241, 0.6171, 0.9779], ["Ga", 0.0371, 0.073, 0.5921], ["O", 0.7838, 0.2729, 0.5367], ["O", 0.0734, 0.0376, 0.4613], ["Ga", 0.9423, 0.4441, 0.8106], ["Ga", 0.884, 0.1667, 0.7835], ["O", 0.846, 0.4294, 0.8578], ["Ga", 0.9494, 0.9083, 0.7854], ["O", 0.1029, 0.939, 0.6881], ["Ga", 0.5026, 0.1608, 0.6539], ["O", 0.0375, 0.483, 0.9126], ["Ga", 0.9347, 0.803, 0.9251], ["N", 0.4334, 0.3871, 0.8791], ["O", 0.1504, 0.437, 0.7487], ["Ga", 0.8407, 0.5684, 0.6317], ["Ga", 0.4151, 0.7237, 0.7416], ["O", 0.9894, 0.485, 0.6402], ["O", 0.1393, 0.0306, 0.8562], ["O", 0.2713, 0.5819, 0.9027], ["O", 0.5135, 0.8026, 0.9424], ["Ga", 0.4555, 0.2758, 0.5626], ["N", 0.1858, 0.7925, 0.8535], ["O", 0.6921, 0.2372, 0.4583], ["O", 0.9694, 0.2291, 0.8754], ["Ga", 0.3158, 0.2732, 0.8587], ["Ga", 0.3355, 0.4006, 0.4844], ["N", 0.5503, 0.9695, 0.4735], ["N", 0.2684, 0.9729, 0.9362], ["O", 0.5318, 0.1774, 0.523], ["Ga", 0.1548, 0.8984, 0.9018], ["Ga", 0.8326, 0.6734, 0.5354], ["O", 0.9691, 0.6216, 0.5033], ["O", 0.4524, 0.947, 0.5608], ["O", 0.9968, 0.1222, 0.7436], ["O", 0.7722, 0.4367, 0.605], ["O", 0.6915, 0.8432, 0.8658], ["Ga", 0.7883, 0.1412, 0.6269], ["Ga", 0.328, 0.4284, 0.9218], ["Ga", 0.2332, 0.1799, 0.6543], ["O", 0.133, 0.1304, 0.9811], ["Ga", 0.6819, 0.8745, 0.491], ["O", 0.5407, 0.4244, 0.8029], ["Ga", 0.8824, 0.5255, 0.9028], ["N", 0.9432, 0.9399, 0.5893], ["O", 0.4394, 0.9102, 0.8722], ["O", 0.0133, 0.3913, 0.5346], ["O", 0.9079, 0.8895, 0.7323], ["O", 0.8473, 0.0929, 0.6754], ["N", 0.7298, 0.5292, 0.6748], ["O", 0.3336, 0.9852, 0.7928], ["Ga", 0.5564, 0.0194, 0.5946], ["Ga", 0.3316, 0.4182, 0.6664], ["Ga", 0.1177, 0.6294, 0.4794], ["O", 0.8265, 0.4798, 0.7705], ["Ga", 0.1377, 0.5975, 0.9346], ["O", 0.3738, 0.3988, 0.7235], ["Ga", 0.7543, 0.2283, 0.7032], ["O", 0.7465, 0.9745, 0.9474], ["Ga", 0.0886, 0.2641, 0.7408], ["Ga", 0.1931, 0.8645, 0.7285], ["O", 0.5674, 0.3827, 0.5799], ["Ga", 0.7906, 0.7248, 0.8464], ["Ga", 0.3925, 0.034, 0.9071], ["O", 0.8891, 0.6576, 0.5876], ["Ga", 0.0387, 0.6956, 0.8447], ["O", 0.2245, 0.2432, 0.4687], ["Ga", 0.1744, 0.89, 0.6392], ["Ga", 0.9791, 0.0644, 0.866], ["O", 0.467, 0.1836, 0.7627], ["O", 0.3698, 0.1496, 0.6857], ["O", 0.1032, 0.2494, 0.6824], ["N", 0.8874, 0.0298, 0.8177], ["Ga", 0.7307, 0.9972, 0.8439], ["N", 0.8989, 0.4004, 0.4458], ["O", 0.1122, 0.903, 0.7745], ["O", 0.4995, 0.4401, 0.6639], ["O", 0.7777, 0.1006, 0.8831], ["Ga", 0.1553, 0.1201, 0.4977], ["Ga", 0.8015, 0.2676, 0.8691], ["O", 0.2908, 0.0641, 0.5249], ["Ga", 0.6288, 0.6526, 0.6933], ["O", 0.6537, 0.3402, 0.7368], ["Ga", 0.3205, 0.0463, 0.5805], ["Ga", 0.4512, 0.0301, 0.5115], ["N", 0.2497, 0.7086, 0.7276], ["O", 0.7309, 0.7196, 0.7322], ["O", 0.8854, 0.8832, 0.4355]]}, "structure_after_r2scan": {"lattice_angstrom": [[11.361, 0.0, 0.0], [0.0, 11.361, 0.0], [0.0, 0.0, 33.961]], "sites_fractional": [["Ge", 0.99, 0.9826, 0.4202], ["Ge", 0.253, 0.2561, 0.4179], ["Ge", 0.9875, 0.4831, 0.4087], ["Ge", 0.257, 0.7761, 0.4208], ["Ge", 0.4918, 0.9648, 0.4217], ["Ge", 0.7839, 0.2942, 0.4233], ["Ge", 0.4791, 0.481, 0.4209], ["Ge", 0.775, 0.7753, 0.4135], ["Ge", 0.1241, 0.3645, 0.3723], ["Ge", 0.3851, 0.1195, 0.3817], ["Ge", 0.1221, 0.8749, 0.376], ["Ge", 0.3698, 0.628, 0.3811], ["Ge", 0.6313, 0.3792, 0.3795], ["Ge", 0.8784, 0.1339, 0.3824], ["Ge", 0.6278, 0.8751, 0.374], ["Ge", 0.8719, 0.6246, 0.3734], ["Ge", 0.9963, 0.2426, 0.3335], ["Ge", 0.2527, 0.0026, 0.3363], ["Ge", 0.0005, 0.7498, 0.3337], ["Ge", 0.2511, 0.5018, 0.3354], ["Ge", 0.5021, 0.2503, 0.337], ["Ge", 0.7527, 0.009, 0.336], ["Ge", 0.498, 0.7462, 0.3353], ["Ge", 0.7447, 0.5021, 0.3336], ["Ge", 0.125, 0.125, 0.2927], ["Ge", 0.375, 0.375, 0.2927], ["Ge", 0.125, 0.625, 0.2927], ["Ge", 0.375, 0.875, 0.2927], ["Ge", 0.625, 0.125, 0.2927], ["Ge", 0.875, 0.375, 0.2927], ["Ge", 0.625, 0.625, 0.2927], ["Ge", 0.875, 0.875, 0.2927], ["Ge", 0.0, 0.0, 0.2509], ["Ge", 0.25, 0.25, 0.2509], ["Ge", 0.0, 0.5, 0.2509], ["Ge", 0.25, 0.75, 0.2509], ["Ge", 0.5, 0.0, 0.2509], ["Ge", 0.75, 0.25, 0.2509], ["Ge", 0.5, 0.5, 0.2509], ["Ge", 0.75, 0.75, 0.2509], ["Ge", 0.125, 0.375, 0.2091], ["Ge", 0.375, 0.125, 0.2091], ["Ge", 0.125, 0.875, 0.2091], ["Ge", 0.375, 0.625, 0.2091], ["Ge", 0.625, 0.375, 0.2091], ["Ge", 0.875, 0.125, 0.2091], ["Ge", 0.625, 0.875, 0.2091], ["Ge", 0.875, 0.625, 0.2091], ["Ge", 0.0, 0.25, 0.1673], ["Ge", 0.25, 0.0, 0.1673], ["Ge", 0.0, 0.75, 0.1673], ["Ge", 0.25, 0.5, 0.1673], ["Ge", 0.5, 0.25, 0.1673], ["Ge", 0.75, 0.0, 0.1673], ["Ge", 0.5, 0.75, 0.1673], ["Ge", 0.75, 0.5, 0.1673], ["Ge", 0.125, 0.125, 0.1254], ["Ge", 0.375, 0.375, 0.1254], ["Ge", 0.125, 0.625, 0.1254], ["Ge", 0.375, 0.875, 0.1254], ["Ge", 0.625, 0.125, 0.1254], ["Ge", 0.875, 0.375, 0.1254], ["Ge", 0.625, 0.625, 0.1254], ["Ge", 0.875, 0.875, 0.1254], ["Ge", 0.0026, 0.0002, 0.083], ["Ge", 0.2564, 0.2426, 0.0827], ["Ge", 0.9971, 0.4952, 0.0862], ["Ge", 0.2554, 0.7532, 0.0824], ["Ge", 0.5015, 0.9991, 0.0801], ["Ge", 0.7522, 0.2467, 0.0808], ["Ge", 0.5007, 0.5045, 0.0818], ["Ge", 0.7466, 0.7484, 0.0844], ["Ge", 0.1145, 0.3622, 0.0468], ["Ge", 0.3773, 0.1214, 0.0347], ["Ge", 0.1361, 0.8833, 0.0406], ["Ge", 0.3816, 0.6366, 0.0373], ["Ge", 0.6331, 0.3852, 0.0402], ["Ge", 0.8727, 0.109, 0.0378], ["Ge", 0.6324, 0.871, 0.0387], ["Ge", 0.8689, 0.6159, 0.0458], ["Ge", 0.0182, 0.223, 0.001], ["Ge", 0.2323, 0.0149, 0.9892], ["Ge", 0.0007, 0.7438, 0.0127], ["Ge", 0.214, 0.5199, 0.0138], ["Ge", 0.5183, 0.2538, 0.9999], ["Ge", 0.7936, 0.9397, 0.9954], ["Ge", 0.5328, 0.7393, 0.9905], ["Ge", 0.7397, 0.5247, 0.9947], ["O", 0.327, 0.352, 0.5358], ["Ga", 0.8066, 0.9446, 0.5555], ["N", 0.4381, 0.153, 0.5999], ["O", 0.7371, 0.2602, 0.8135], ["Ga", 0.8681, 0.7407, 0.7111], ["O", 0.6988, 0.7444, 0.4571], ["N", 0.5966, 0.0351, 0.8133], ["O", 0.0871, 0.5827, 0.4297], ["Ga", 0.6354, 0.3969, 0.6385], ["Ga", 0.7069, 0.4088, 0.5561], ["O", 0.3604, 0.1213, 0.8607], ["Ga", 0.6862, 0.1638, 0.5046], ["O", 0.2096, 0.3084, 0.9021], ["O", 0.2238, 0.1825, 0.7505], ["O", 0.208, 0.7579, 0.4699], ["Ga", 0.908, 0.467, 0.4952], ["Ga", 0.6816, 0.1159, 0.9336], ["Ga", 0.6216, 0.6807, 0.7766], ["Ga", 0.3349, 0.2937, 0.7657], ["O", 0.047, 0.143, 0.5412], ["Ga", 0.4621, 0.5062, 0.8436], ["Ga", 0.301, 0.6778, 0.8621], ["Ga", 0.4367, 0.8831, 0.6682], ["O", 0.3534, 0.8959, 0.4298], ["O", 0.4844, 0.5068, 0.4728], ["Ga", 0.3435, 0.0686, 0.7438], ["Ga", 0.4476, 0.0094, 0.8295], ["Ga", 0.1142, 0.577, 0.6269], ["Ga", 0.6837, 0.4054, 0.7903], ["O", 0.0888, 0.7522, 0.9298], ["N", 0.2216, 0.5479, 0.6698], ["O", 0.976, 0.2964, 0.7864], ["O", 0.2079, 0.5097, 0.4975], ["O", 0.2652, 0.3352, 0.8123], ["O", 0.7461, 0.1302, 0.7484], ["O", 0.6875, 0.2862, 0.9104], ["O", 0.8732, 0.332, 0.6972], ["O", 0.4519, 0.3328, 0.9577], ["O", 0.4685, 0.6604, 0.8679], ["Ga", 0.6155, 0.1608, 0.7807], ["O", 0.9826, 0.9386, 0.9031], ["Ga", 0.9312, 0.7927, 0.6138], ["Ga", 0.1897, 0.4825, 0.8037], ["N", 0.0531, 0.5472, 0.8214], ["N", 0.7373, 0.8068, 0.537], ["N", 0.4761, 0.7321, 0.6912], ["Ga", 0.1357, 0.5713, 0.7202], ["N", 0.8924, 0.8167, 0.9797], ["Ga", 0.1719, 0.4351, 0.544], ["O", 0.2744, 0.3103, 0.6331], ["O", 0.7982, 0.4931, 0.9486], ["O", 0.8464, 0.7376, 0.6576], ["Ga", 0.9532, 0.0174, 0.7034], ["O", 0.7721, 0.5169, 0.5231], ["Ga", 0.1944, 0.9286, 0.8209], ["O", 0.5636, 0.5634, 0.7413], ["O", 0.3204, 0.5682, 0.82], ["O", 0.9649, 0.6035, 0.7182], ["N", 0.183, 0.0492, 0.616], ["Ga", 0.5392, 0.7939, 0.8904], ["Ga", 0.5283, 0.2891, 0.9108], ["Ga", 0.9752, 0.3184, 0.6522], ["N", 0.8942, 0.6828, 0.8858], ["N", 0.931, 0.2131, 0.6093], ["O", 0.1823, 0.5376, 0.5823], ["O", 0.6895, 0.6225, 0.8201], ["O", 0.3424, 0.9205, 0.7205], ["O", 0.0995, 0.6219, 0.9923], ["O", 0.2258, 0.4635, 0.965], ["O", 0.0811, 0.7452, 0.6298], ["O", 0.7071, 0.0456, 0.5895], ["O", 0.9119, 0.7709, 0.8135], ["O", 0.6411, 0.1728, 0.9835], ["O", 0.4931, 0.7724, 0.7838], ["O", 0.7649, 0.0251, 0.5092], ["Ga", 0.5243, 0.4219, 0.7208], ["Ga", 0.8392, 0.4852, 0.716], ["O", 0.5192, 0.1206, 0.9168], ["N", 0.3135, 0.8205, 0.6395], ["Ga", 0.3141, 0.6871, 0.6721], ["O", 0.5388, 0.9922, 0.6492], ["O", 0.9655, 0.2809, 0.957], ["N", 0.6517, 0.2313, 0.6552], ["O", 0.356, 0.3722, 0.4344], ["Ga", 0.0508, 0.3154, 0.9135], ["Ga", 0.9363, 0.2611, 0.5545], ["O", 0.6223, 0.6173, 0.9792], ["Ga", 0.0302, 0.0715, 0.5922], ["O", 0.7794, 0.2705, 0.5375], ["O", 0.0566, 0.015, 0.4657], ["Ga", 0.9337, 0.4415, 0.8111], ["Ga", 0.8743, 0.1636, 0.7841], ["O", 0.8395, 0.4274, 0.8582], ["Ga", 0.9413, 0.9066, 0.7861], ["O", 0.0961, 0.9416, 0.6873], ["Ga", 0.493, 0.1581, 0.6537], ["O", 0.0308, 0.4814, 0.9133], ["Ga", 0.9264, 0.8008, 0.9262], ["N", 0.4252, 0.3837, 0.8808], ["O", 0.1436, 0.433, 0.75], ["Ga", 0.8346, 0.5677, 0.6324], ["Ga", 0.3974, 0.76, 0.7429], ["O", 0.9821, 0.4832, 0.6418], ["O", 0.1312, 0.0298, 0.8566], ["O", 0.2653, 0.5805, 0.9043], ["O", 0.5112, 0.8013, 0.9434], ["Ga", 0.4534, 0.2753, 0.5617], ["N", 0.1786, 0.7901, 0.8545], ["O", 0.6856, 0.2426, 0.4591], ["O", 0.9619, 0.2268, 0.8761], ["Ga", 0.3083, 0.2712, 0.8604], ["Ga", 0.3481, 0.4315, 0.4872], ["N", 0.5471, 0.9704, 0.4727], ["N", 0.2616, 0.9693, 0.9377], ["O", 0.5287, 0.1739, 0.5237], ["Ga", 0.1477, 0.8946, 0.9036], ["Ga", 0.8272, 0.6727, 0.5345], ["O", 0.9652, 0.6216, 0.5035], ["O", 0.4441, 0.9481, 0.5605], ["O", 0.9859, 0.1185, 0.7435], ["O", 0.7652, 0.4368, 0.606], ["O", 0.6841, 0.8426, 0.8659], ["Ga", 0.7814, 0.1403, 0.6264], ["Ga", 0.3218, 0.4262, 0.9238], ["Ga", 0.2244, 0.1743, 0.6558], ["O", 0.1318, 0.1327, 0.9816], ["Ga", 0.6776, 0.8732, 0.4898], ["O", 0.534, 0.4205, 0.8055], ["Ga", 0.8759, 0.5239, 0.9036], ["N", 0.9351, 0.9389, 0.5903], ["O", 0.4333, 0.9085, 0.8733], ["O", 0.0113, 0.3892, 0.5333], ["O", 0.9056, 0.8844, 0.7324], ["O", 0.8377, 0.0884, 0.675], ["N", 0.7235, 0.5281, 0.6753], ["O", 0.327, 0.9804, 0.7942], ["Ga", 0.5495, 0.0217, 0.5932], ["Ga", 0.324, 0.4161, 0.6684], ["Ga", 0.1132, 0.6348, 0.4789], ["O", 0.8174, 0.4746, 0.7707], ["Ga", 0.1317, 0.5941, 0.9364], ["O", 0.3663, 0.3916, 0.7246], ["Ga", 0.7456, 0.2214, 0.7035], ["O", 0.743, 0.974, 0.9483], ["Ga", 0.0787, 0.2587, 0.7415], ["Ga", 0.1737, 0.8636, 0.7285], ["O", 0.5639, 0.3815, 0.5802], ["Ga", 0.7835, 0.724, 0.8468], ["Ga", 0.3856, 0.0309, 0.9089], ["O", 0.8806, 0.6566, 0.5877], ["Ga", 0.031, 0.6929, 0.8462], ["O", 0.1992, 0.2339, 0.4664], ["Ga", 0.1691, 0.8879, 0.6382], ["Ga", 0.9713, 0.0619, 0.8668], ["O", 0.4551, 0.1785, 0.7637], ["O", 0.3611, 0.1353, 0.6861], ["O", 0.0938, 0.2461, 0.6831], ["N", 0.8792, 0.0273, 0.8182], ["Ga", 0.7228, 0.9965, 0.8442], ["N", 0.8949, 0.3998, 0.4453], ["O", 0.104, 0.9051, 0.7756], ["O", 0.4932, 0.4372, 0.6655], ["O", 0.7707, 0.0982, 0.8835], ["Ga", 0.1438, 0.1112, 0.4959], ["Ga", 0.7945, 0.2652, 0.8699], ["O", 0.2845, 0.0667, 0.5241], ["Ga", 0.619, 0.6467, 0.6957], ["O", 0.6413, 0.3259, 0.7393], ["Ga", 0.3128, 0.0507, 0.579], ["Ga", 0.4448, 0.028, 0.5103], ["N", 0.2357, 0.7108, 0.7284], ["O", 0.7196, 0.7246, 0.7329], ["O", 0.8762, 0.8813, 0.4338]]}, "definitions": "The barrier for holes is the channel's valence edge less the insulator's, and that for electrons is the insulator's conduction edge less the channel's. By our own rule, the glass's valence edge passes over one filled level for every 20 anions, which in oxides usually puts it 0.2 to 0.7 eV under the highest, and with nitrogen can put it further. Its conduction edge passes over up to as many empty levels that are spread over fewer than ten atoms.", "run_times": ["r²SCAN and HSE06 on the channel's crystal in our DFT code (8 atoms): 44 s on 16 vCPUs (Intel Xeon).", "melt, quench and vibrations of the glass with PET-MAD, 6 runs (130 atoms): 6,587 to 6,992 s each on 4 vCPUs (AMD EPYC).", "r²SCAN relaxation of the glass in our DFT code, 6 runs (130 atoms): 190 to 612 s each on 16 vCPUs (AMD EPYC, Intel Xeon).", "levels of the glass in our DFT code, once with HSE06 and twice with dielectric-dependent PBE0, 6 runs (130 atoms): 542 to 1,882 s each on 16 vCPUs (AMD EPYC, Intel Xeon).", "melt and quench of the insulator on the channel with PET-MAD, 10 runs (261 atoms): 1,251 to 1,640 s each on 16 vCPUs (AMD EPYC).", "r²SCAN relaxation of the stack in our DFT code, 10 runs (261 atoms): 333 to 1,346 s each on 16 vCPUs (AMD EPYC, Intel Xeon)."]}